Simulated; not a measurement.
{"formula": "Ba2SrCaTe4", "space_group": "P2/m", "property": "Seebeck coefficient against doping and temperature", "of": {"carriers": "holes"}, "method": {"name": "Boltzmann equation at a constant relaxation time, on HSE06's bands with spin–orbit coupling, as our own script fitted them to its levels and r²SCAN's", "program": "The DFT code and BoltzTraP2 26.3.1", "known_error": "In our only tests with gaps over 1 eV in r²SCAN, on three oxides and TiCoSb, whose gaps reach 2.2 eV, it fell short of all 14 measured coefficients, typically by a third."}, "notes": ["Each mass is that of one parabolic band with as many holes and the same conductivity or Seebeck coefficient.", "The values without an axis are for grains of all orientations side by side. In so low a symmetry the axes are the conductivity's principal ones, which are found anew at each doping and temperature.", "While one sign of carrier conducts, the coefficient depends on how the relaxation time changes with energy, and not on its length. The second set of values has scattering in proportion to the density of states, which in doped crystals missed measurements by more, nearly always falling short, and sometimes had the wrong sign.", "The highest power factor is sought among the dopings of 10¹⁷ to 10²¹ per cm³ that give the coefficient the carriers' own sign, and leave the Fermi level within 0.5 eV of the gap.", "Doping only moves the Fermi level in the static crystal's bands, which is crude at 10²¹ per cm³. Phonon drag and polarons are left out, and whether the crystal can be so doped or so heated isn't calculated.", "The remaining notes are on the crystal's structure and ground state.", "The gap in r²SCAN+rVV10 is typically 20 to 30% too narrow, by our tests.", "With spin–orbit coupling a gap in r²SCAN+rVV10 is usually too narrow, so it needn't be nearer the real one than the gap without."], "structure": {"cell": {"a": 8.278, "b": 4.78, "c": 8.295, "beta": 109.43}, "sites": [["Ba", "1a", 0, 0, 0], ["Ba", "1e", 0.5, 0.5, 0], ["Sr", "1f", 0, 0.5, 0.5], ["Ca", "1g", 0.5, 0, 0.5], ["Te", "2m", 0.2498, 0, 0.7326], ["Te", "2n", 0.2625, 0.5, 0.2711]], "relaxed_in": "r²SCAN+rVV10", "starting_structure": "a calculated one from the Alexandria database"}, "values": {"net_doping_per_cm3": [1e+18, 1e+19, 1e+20, 1e+21], "seebeck_coefficient_microvolt_per_K": {"300 K": [450, 261, 103, 29], "600 K": [554, 358, 175, 56], "900 K": [613, 416, 226, 79]}, "seebeck_coefficient_with_scattering_by_density_of_states_microvolt_per_K": {"300 K": [363, 185, 63, 5], "600 K": [480, 286, 118, 11], "900 K": [541, 344, 160, 20]}, "seebeck_coefficient_by_axis_microvolt_per_K": {"best conducting": {"300 K": [437, 250, 104, 30], "600 K": [549, 354, 176, 59], "900 K": [611, 414, 228, 87]}, "second": {"300 K": [457, 266, 104, 30], "600 K": [556, 360, 175, 55], "900 K": [615, 418, 225, 77]}, "third": {"300 K": [457, 266, 102, 28], "600 K": [556, 359, 175, 53], "900 K": [613, 415, 225, 74]}}, "conductivity_over_relaxation_time_1e18_per_ohm_m_s": {"300 K": [0.053, 0.53, 5.0, 37], "600 K": [0.05, 0.49, 4.7, 35], "900 K": [0.045, 0.45, 4.4, 33]}, "conductivity_over_relaxation_time_by_axis_1e18_per_ohm_m_s": {"best conducting": {"300 K": [0.058, 0.56, 5.1, 37], "600 K": [0.051, 0.5, 4.7, 36], "900 K": [0.046, 0.45, 4.4, 34]}, "second": {"300 K": [0.051, 0.51, 5.0, 37], "600 K": [0.049, 0.49, 4.7, 36], "900 K": [0.045, 0.45, 4.3, 33]}, "third": {"300 K": [0.051, 0.51, 5.0, 37], "600 K": [0.049, 0.49, 4.7, 35], "900 K": [0.045, 0.45, 4.3, 32]}}, "undoped_seebeck_coefficient_microvolt_per_K": {"900 K": -291}, "undoped_seebeck_coefficient_with_scattering_by_density_of_states_microvolt_per_K": {"900 K": -196}, "undoped_seebeck_coefficient_by_axis_microvolt_per_K": {"best conducting": {"900 K": -313}, "second": {"900 K": -278}, "third": {"900 K": -281}}, "undoped_conductivity_over_relaxation_time_1e18_per_ohm_m_s": {"900 K": 3.9e-05}, "undoped_conductivity_over_relaxation_time_by_axis_1e18_per_ohm_m_s": {"best conducting": {"900 K": 4e-05}, "second": {"900 K": 3.9e-05}, "third": {"900 K": 3.9e-05}}, "undoped_carriers_of_each_sign_per_cm3": {"900 K": 340000000000000.0}, "fermi_level_below_the_valence_band_top_eV": {"300 K": [-0.06, 0.0, 0.11, 0.38], "600 K": [-0.19, -0.07, 0.08, 0.37], "900 K": [-0.35, -0.17, 0.03, 0.35]}, "conductivity_mass_in_electron_masses": {"300 K": [0.53, 0.53, 0.56, 0.76], "600 K": [0.57, 0.57, 0.6, 0.8], "900 K": [0.62, 0.62, 0.65, 0.86]}, "seebeck_mass_in_electron_masses": {"300 K": [0.71, 0.74, 0.81, 0.98], "600 K": [0.8, 0.8, 0.83, 0.94], "900 K": [0.84, 0.84, 0.86, 0.92]}, "highest_power_factor_over_relaxation_time_1e10_W_per_m_K2_s": {"300 K": 5.5, "600 K": 15, "900 K": 26}, "doping_at_that_power_factor_per_cm3": {"300 K": 7e+19, "600 K": 2e+20, "900 K": 3e+20}, "seebeck_coefficient_at_that_power_factor_microvolt_per_K": {"300 K": 126, "600 K": 134, "900 K": 144}, "gap_of_these_bands_eV": 1.94}, "ground_state": {"method": "r²SCAN+rVV10", "program": "dft", "energy_above_hull_meV_per_atom": 21, "magnetic_order": "none"}, "notes_on_the_results": {"notes": ["The bands are r²SCAN's, corrected by a fit to HSE06's own levels at 44 k-points. Near the edges the fit misses a point that is left out of it by about 2 meV, on average.", "The bands have a gap of 1.94 eV, against a gap of 1.64 eV in r²SCAN with spin–orbit coupling.", "Within 0.3 eV of their top, the valence bands have maxima at Γ (one valley) and at Γ (one valley, 0.03 eV lower).", "The sums count the calculated bands' states within 1.2 eV of the band edges, with BoltzTraP2's limit on the Fermi function's argument (fd._FD_XMAX) set to 60. For the second set, our script finds the mean squared velocity at each energy in bins of 0.005 meV, on up to eight randomly shifted k-meshes.", "BoltzTraP2 interpolated the bands from 350 k-points that symmetry leaves distinct, and misses further points near the edges by about 1 meV. As a check, the sums were repeated with those further points in the interpolation, with other random shifts. That changes the given tables of Seebeck coefficients and conductivities by 1% or less, with a coefficient's size taken as at least 86 μV/K and at most 500.", "The undoped values hang on the gap, and the coefficient above all on the assumption that electrons and holes have the same relaxation time. At 900 K they hold only for a perfect crystal, since a real one's defects can outnumber so few carriers. At 300 and 600 K so few carriers cross the gap that they aren't given."]}, "run_times": {"this_property": ["r²SCAN single point, 2 runs (8 atoms): 7 s (32 k-points) and 13 s (120 k-points) on 4 vCPUs (AMD EPYC).", "r²SCAN single point with band energies (8 atoms, 32 k-points, bands at 88 k-points): 12 s on 16 vCPUs (AMD EPYC).", "r²SCAN single point with band energies (8 atoms, 32 k-points, bands at 20 k-points): 9 s on 4 vCPUs (AMD EPYC).", "r²SCAN+SOC single point with band energies, 6 runs (8 atoms, 32 k-points): from 14 s (bands at 8 k-points) to 56 s (bands at 99 k-points) on 16 vCPUs (Intel Xeon), summing to 3.6 min.", "Gaussian-process model of a hybrid's correction to the bands, 3 runs: 1 to 2 s each on 4 vCPUs (Intel Xeon), summing to 4 s.", "HSE06+SOC single point with band energies, 2 runs (8 atoms, 12 k-points, light settings): 2.4 min (bands at 16 k-points) and 3.5 min (bands at 20 k-points) on 16 vCPUs (Intel Xeon).", "BoltzTraP2, band interpolation and Boltzmann transport, 2 runs (8 atoms, 7 bands): 9 s (350 irreducible k-points) and 11 s (382 irreducible k-points) on 4 vCPUs (Intel Xeon).", "BoltzTraP2, band interpolation and search for valleys (8 atoms, 7 bands, 350 irreducible k-points): 2 s on 4 vCPUs (Intel Xeon).", "Together these used 2.7 vCPU-hours."]}}